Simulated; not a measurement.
{"formula": "LiScSi2O6", "space_group": "P2_1/c", "property": "spin–orbit splittings at the band edges", "method": {"name": "r²SCAN with spin–orbit coupling", "program": "dft", "known_error": "In our tests on 11 semiconductors with no atom heavier than tellurium, r²SCAN's split-off energies were typically 5% under the measured ones (in Carrier and Wei, arXiv:cond-mat/0403409), while its gaps are usually too narrow, and its spin splittings have had only one test against measurement (Sakano et al., arXiv:1205.3005)."}, "notes": ["The bands, and so the gap, were made self-consistent with spin–orbit coupling, with no atom moved.", "The crystal has an inversion, which with time reversal keeps every level twofold, so no band's spins are split.", "Coordinates of k are in the reciprocal axes of the conventional cell.", "The remaining notes are on the crystal's structure and ground state.", "The gap in r²SCAN is typically 20 to 30% too narrow, by our tests."], "values": {"r²SCAN_gap_without_the_coupling_eV": 5.62, "r²SCAN_gap_with_the_coupling_eV": 5.62, "valence_top_at": "zone-boundary point k = (0.5, 0, 0)", "conduction_bottom_at": "zone-boundary point k = (0.5, 0, −0.5)", "valence_spin_splitting_meV": 0, "valence_spin_splitting_coefficient_α_eV_Å": 0, "conduction_spin_splitting_meV": 0, "conduction_spin_splitting_coefficient_α_eV_Å": 0}, "structure": {"cell": {"a": 9.377, "b": 8.979, "c": 5.347, "beta": 101.96}, "sites": [["Li", "4e", 0.2482, 0.0027, 0.0085], ["Sc", "4e", 0.2505, 0.1434, 0.5099], ["Si", "4e", 0.05, 0.6635, 0.7626], ["Si", "4e", 0.4501, 0.6638, 0.2189], ["O", "4e", 0.1071, 0.744, 0.5276], ["O", "4e", 0.1199, 0.5, 0.7844], ["O", "4e", 0.1283, 0.1673, 0.796], ["O", "4e", 0.3712, 0.1649, 0.2211], ["O", "4e", 0.3749, 0.505, 0.2382], ["O", "4e", 0.398, 0.7264, 0.9267]], "relaxed_in": "r²SCAN", "starting_structure": "a calculated one from the Materials Project"}, "ground_state": {"method": "r²SCAN", "program": "dft", "energy_above_hull_meV_per_atom": 0, "magnetic_order": "none"}, "notes_on_the_results": {"notes": ["Without the coupling, neither edge is a threefold level that lies clear of the other bands, so no split-off energy is given."]}, "run_times": {"this_property": ["r²SCAN+SOC single point with band energies (40 atoms, 24 k-points, with a search for the band edges over many further k-points): 30 s on 16 vCPUs (AMD EPYC)."]}}